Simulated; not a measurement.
{"formula": "Ba3NF3", "space_group": "P2_1/m", "property": "point defect", "of": {"defect": "C on N's site"}, "method": {"name": "HSE06 supercell at one k-point, with the atoms held where r²SCAN left them after a search in PBEsol, and corrected for its size", "program": "VASP 6.6.1, with our DFT code for the band gap and the permittivities, and pydefect 0.10.1 for the correction"}, "notes": ["Charges from +1 to −1 were calculated, in a supercell of 56 atoms whose images lie 11.1 Å apart. There, at one mean-value k-point, away from Γ, VASP relaxed nine defect structures with PBEsol, and then, with r²SCAN, the best at each charge that the defect held. A relaxation stops, often at its first step in the second functional, once it is predicted to gain under 4 meV more in the first or 8 meV in the second, and that gain is counted. One that runs out of steps may have up to 50 meV left. The size correction (after Kumagai and Oba) uses a static permittivity of 14 to 37 by axis.", "Each charge's spin was chosen at a k-point that splits degenerate levels, and in PBEsol unless another came close there, so a higher one may be the true one. Only the nearest neighbours are listed, so longer bonds may be left out.", "The remaining notes are on the crystal's structure and ground state.", "The gap in r²SCAN is typically 20 to 30% too narrow, by our tests."], "structure": {"cell": {"a": 7.602, "b": 4.052, "c": 10.602, "beta": 102.14}, "sites": [["Ba", "2e", 0.0831, 0.25, 0.3677], ["Ba", "2e", 0.2247, 0.25, 0.9244], ["Ba", "2e", 0.5933, 0.25, 0.3453], ["N", "2e", 0.1675, 0.25, 0.657], ["F", "2e", 0.0103, 0.25, 0.108], ["F", "2e", 0.5544, 0.25, 0.0977], ["F", "2e", 0.6478, 0.25, 0.6053]], "relaxed_in": "r²SCAN", "starting_structure": "a calculated one from the Alexandria database"}, "values": {"host_band_gap_eV": 2.27, "stable_charges": [1, 0, -1], "transition_levels": [{"charges": "+1/0", "above_valence_band_eV": 0.96, "below_conduction_band_eV": 1.32}, {"charges": "0/-1", "above_valence_band_eV": 1.69, "below_conduction_band_eV": 0.58}]}, "ground_state": {"method": "r²SCAN", "program": "our DFT code", "energy_above_hull_meV_per_atom": 41, "magnetic_order": "none"}, "notes_on_the_results": {"notes": ["VASP then ran HSE06 on four of the defect's structures and on the perfect cell, with the atoms held. Those are the states that were stable in r²SCAN or might become so, and the hybrid hasn't tested any other charge. The valence-band top is the perfect cell's highest level, moved by r²SCAN's step from its k-point to the true top, and the gap of 2.3 eV is HSE06's by our DFT code.", "As the Fermi level rises through the gap, the defect's charge goes from +1 to 0, then −1. (+1/0) lies 0.96 eV above the valence-band top and 1.32 eV below the conduction-band bottom. (0/−1) lies 1.69 eV above the valence-band top and 0.58 eV below the conduction-band bottom.", "Counting from the valence-band top, the study from r²SCAN's energies, in the same gap, has (+1/0) at 0.96 eV; (0/−1) at 1.68 eV.", "At a charge of −1, it has 6 Ba at 2.77 to 2.96 Å, where N had 6 Ba at 2.73 to 3.00 Å. At a charge of 0, with one unpaired electron and 69% of the atoms' spin on one C, it has 6 Ba at 2.70 to 3.01 Å, where N had 6 Ba at 2.73 to 3.00 Å. At a charge of +1, with two unpaired electrons and 74% of the atoms' spin on one C, it has 6 Ba at 2.85 to 3.12 Å, where N had 6 Ba at 2.73 to 3.00 Å."], "on_the_method": {"known_error": "Only two deep acceptors' levels were checked, which were 0.06 and 0.13 eV deeper than measured."}}, "run_times": {"this_property": ["Our DFT code, r²SCAN single point (14 atoms, 30 k-points): 10 s on 4 vCPUs (Intel Xeon).", "Our DFT code, HSE06 single point with band energies (14 atoms, 30 k-points, bands at 5 k-points): 84 s on 16 vCPUs (AMD EPYC).", "Our DFT code, r²SCAN single point with band energies (14 atoms, 70 k-points, bands at 4 k-points): 17 s on 4 vCPUs (Intel Xeon).", "Our DFT code, r²SCAN DFPT Γ-point phonons, permittivity and Born charges with their ground state (14 atoms, 48 k-points, further k-points of its own for the field's response): 52 s on 16 vCPUs (AMD EPYC).", "pydefect, finite-size charge corrections, 17 runs: 2 to 4 s each on 4 vCPUs (AMD EPYC), summing to 49 s.", "Its runs, timed or not, include those on the perfect crystal, and the semilocal search for the defect's structures."]}}